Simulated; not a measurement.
{"formula": "Nb3V4Sn2", "space_group": "P-3m1", "property": "orbital make-up of the electronic states", "method": {"name": "r²SCAN, with Löwdin's projections of the states", "program": "our DFT code", "known_error": "In our tests on 61 crystals, our DFT code and VASP agreed within 0.05 eV on a centre and 1 point on a share nine times in ten, but another choice of orbitals often changes a share by 10 to 60% of itself, and typically moves a centre by 0.1 eV, or by 0.3 for an early metal's d and 0.7 for a metal's p."}, "notes": ["Our DFT code projects the states on free atoms' orbitals, made orthogonal by Löwdin's method, and our own script averages over energy, so counts and shares are approximate.", "A shell's centre is the mean energy of the middle 80% of its filled states, over all its element's atoms, and its marks are the means around their 10% and 90% points. Its count includes its share of the bonds, so a formally empty shell has one too.", "Energies are from the Fermi level, and states are counted down to −17 eV. A shell may have gaps between its marks, so its centre is a mean and needn't be a level. Weight in a distant band can pull a mark far out, and the centre too.", "Densities of states are of both spins, and are converged to about 5%, except beside narrow peaks and in dips. Those at the Fermi level are averaged over about 0.1 eV, so beside a steep edge they take in its tail.", "The rest of the states lies in shells that aren't named, such as most elements' outer s, or in no orbital, as between the atoms. Most metals' empty p shells aren't projected on, so their neighbours' counts and shares take in part of that weight.", "These states are calculated without spin–orbit coupling, which would split Sn 5p.", "The remaining notes are on the crystal's structure and ground state.", "r²SCAN can give a metal moments that are too large, or that the real one lacks, and can choose the wrong order.", "r²SCAN's large moments on V made several metals' volumes over 5% too large in our tests."], "values": {"filled_shells": {"Nb 4d": {"electrons_per_atom": 4.4, "centre_eV": -2.17, "lower_mark_eV": -4.5, "upper_mark_eV": -0.7}, "V 3d": {"electrons_per_atom": 3.9, "centre_eV": -1.79, "lower_mark_eV": -3.7, "upper_mark_eV": -0.5}, "Sn 5s": {"electrons_per_atom": 1.3, "centre_eV": -8.84, "lower_mark_eV": -9.5, "upper_mark_eV": -6.0}, "Sn 5p": {"electrons_per_atom": 3.1, "centre_eV": -3.77, "lower_mark_eV": -5.3, "upper_mark_eV": -1.6}}, "states_at_the_fermi_level_per_eV_per_atom": 0.43, "mean_states_per_eV_per_atom_in_ranges_from_the_fermi_level": {"−1.5 to 0 eV": 0.82, "−0.3 to 0 eV": 0.37, "0 to 0.3 eV": 0.57, "0 to 1.5 eV": 0.87}, "shares_at_the_fermi_level_percent": {"V 3d": 54, "Nb 4d": 36, "Sn 5p": 3, "Sn 5s": 1, "the rest": 6}, "states_at_the_fermi_level_per_eV_per_atom_of_its_element": {"Nb 4d": 0.47, "V 3d": 0.53, "Sn 5s": 0.013, "Sn 5p": 0.062}}, "structure": {"cell": {"a": 4.55, "c": 8.469}, "sites": [["Nb", "1a", 0, 0, 0], ["Nb", "2d", "1/3", "2/3", 0.4307], ["V", "2c", 0, 0, 0.3388], ["V", "2d", "1/3", "2/3", 0.1027], ["Sn", "2d", "1/3", "2/3", 0.7727]], "relaxed_in": "r²SCAN", "starting_structure": "a calculated one from the Alexandria database"}, "ground_state": {"method": "r²SCAN", "program": "our DFT code", "energy_above_hull_meV_per_atom": 29, "magnetic_order": "antiferromagnetic"}, "notes_on_the_results": {"notes": ["Within 1.5 eV of the Fermi level the density of states, per eV and atom and averaged over about 0.1 eV, is highest (1.62) at −1.20 eV. It stays above half of that from −2.48 to −1.07 eV, which reaches beyond those 1.5 eV. Within 1.5 eV of the Fermi level it is lowest (0.18) at −0.25 eV."]}, "run_times": {"this_property": ["Our DFT code, r²SCAN single point with density of states (9 atoms, 405 k-points, 2,312-point k-mesh for the density of states, spin-polarised): 52 s on 16 vCPUs (AMD EPYC)."]}}